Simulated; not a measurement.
{"material": "amorphous Si₆₉Sr₃₁ oxynitride with 30% N", "family": "silicate glasses and oxynitrides", "design": {"base": "Si", "second": "Sr", "second_percent": 31, "third": null, "third_percent": 0, "fourth": null, "fourth_percent": 0, "nitrogen": 30}, "nominal_atomic_percent": {"N": 17.85, "O": 41.65, "Si": 27.94, "Sr": 12.55}, "method": "One cell of this glass, which learned potentials quenched from the melt and DFT then relaxed. One cell's values scatter about the glass's. Springs kept the hot anions from pairing. So fast a quench leaves more disorder than a real glass has, and the composition may really crystallise or unmix. VASP then calculated the cells in r²SCAN+rVV10 at one k-point, without spin. A cell counts as relaxed if no force is over 0.15 eV/Å. A learned potential proposes how the ions follow a strain or a field, and directions in which it slides are pinned. That can leave one cell's modulus a fifth too high. The moduli are Voigt's averages, an upper bound. Neighbours are counted within 1.32 times the cation's usual distance to its three nearest anions, and their means are over the cations. The mean bond length averages each kind of bond's median. The formation energy is from the elements' crystals and molecules, whose runs had their own cutoff and k-meshes, with no correction. The electrons' responses are plain r²SCAN's. The spectrum is of independent electrons on a finer mesh, with the empty bands raised by HSE06's shift. Tauc's line is fitted where α is 30,000 to 200,000 per cm, and no gap is given where it ends well below the cells' lowest transitions. The index is at 633 nm, from ε∞ in a finite field, with that spectrum's dispersion.", "check_against_measurements": {"summary": "Against measurements on dense films and bulk glasses of oxides and oxynitrides, this method's mean error, and its root-mean-square error in a change, were: density 1% low and 5% (45 cases); Young's modulus 18% low and 21% (29 cases); index 1% high and 3% (34 cases); dielectric constant κ 3% low and 37% (76 cases); Tauc gap 13% low and 23% (31 cases, and 1 with no value). Over amorphous materials of all sorts, they were 1% high and 2% for 50 bond lengths, and 1% high and 13% for 53 coordination numbers. No formation energy or thermal conductivity was compared.", "properties": {"density": {"bar": "met", "least_change_taken_as_resolved": "12%"}, "Young's modulus": {"bar": "missed, with an error in a change of 21% (23% among films), against a bar of 11% and 64% for predicting no change", "least_change_taken_as_resolved": "26%"}, "refractive index": {"bar": "missed, with an error in a change of 4.1% among films, against a bar of 3.5% and 19% for predicting no change", "least_change_taken_as_resolved": "7%"}, "dielectric constant κ": {"bar": "missed, with an error in a change of 37% (45% among films), against a bar of 15% and 90% for predicting no change", "least_change_taken_as_resolved": "45%"}, "Tauc gap": {"bar": "missed, with an error in a change of 23%, against a bar of 9% and 39% for predicting no change", "least_change_taken_as_resolved": "26%"}, "mean bond length": {"bar": "missed, with an error in a change of 2.7% among films, against a bar of 2% and 22% for predicting no change", "least_change_taken_as_resolved": "4%"}, "mean coordination number": {"bar": "missed, with an error in a change of 13% (15% among films), against a bar of 10% and 69% for predicting no change", "least_change_taken_as_resolved": "17%"}}}, "atoms_in_the_cell": {"N": 18, "O": 42, "Si": 28, "Sr": 13}, "density_g_per_cm3": 3.328, "youngs_modulus_gpa": 86.815, "mean_coordination": 4.902, "mean_bond_length_angstrom": 2.097, "formation_energy_ev_per_atom": -2.492, "bulk_modulus_gpa": 69.126, "shear_modulus_gpa": 33.631, "failures": [], "structure_from_the_learned_potential": {"cubic_cell_side_angstrom": 11.253, "positions_angstrom": {"N": [[8.347, 7.704, 1.412], [0.872, 1.477, 9.654], [2.605, 1.231, 2.984], [6.592, 10.034, 1.714], [8.476, 10.933, 10.357], [6.493, 4.597, 6.45], [3.877, 8.094, 10.728], [4.316, 2.828, 7.68], [5.374, 1.008, 3.744], [2.28, 6.827, 2.036], [6.891, 10.257, 7.931], [8.622, 4.192, 4.629], [3.507, 7.77, 4.489], [6.967, 7.215, 7.105], [0.098, 3.308, 0.429], [5.276, 5.403, 8.536], [1.598, 8.305, 6.469], [2.327, 9.321, 1.599]], "O": [[3.684, 5.083, 6.262], [2.701, 10.376, 4.909], [0.589, 0.898, 4.824], [10.619, 3.658, 8.933], [5.868, 10.423, 10.446], [10.995, 8.029, 1.798], [4.528, 0.534, 1.205], [0.976, 8.601, 3.907], [0.073, 4.017, 3.85], [7.835, 11.24, 4.672], [10.685, 8.056, 8.01], [8.888, 4.226, 10.691], [4.364, 5.396, 3.288], [7.84, 8.503, 9.376], [11.036, 10.318, 0.002], [7.888, 2.038, 3.127], [7.034, 2.17, 5.585], [5.232, 5.084, 0.675], [1.54, 3.13, 6.822], [8.069, 8.816, 3.766], [8.132, 5.192, 8.641], [8.237, 2.272, 9.415], [1.715, 8.25, 9.179], [6.751, 1.386, 0.276], [4.389, 3.065, 2.12], [3.991, 9.299, 8.213], [5.979, 9.372, 5.278], [3.127, 1.662, 5.499], [0.654, 10.447, 8.095], [8.486, 9.15, 6.255], [9.431, 1.316, 0.585], [9.763, 6.306, 3.476], [2.638, 0.782, 7.754], [6.651, 4.429, 2.84], [8.845, 3.255, 7.239], [9.178, 3.898, 1.994], [4.64, 7.651, 1.999], [9.233, 10.31, 1.862], [1.843, 4.092, 9.671], [2.579, 10.568, 9.937], [10.681, 5.625, 5.854], [10.27, 5.889, 0.808]], "Si": [[8.179, 1.355, 10.731], [4.254, 1.481, 2.611], [2.88, 2.255, 7.047], [6.805, 5.689, 7.817], [10.014, 4.27, 0.588], [9.757, 6.949, 1.936], [4.831, 4.359, 7.185], [3.17, 9.033, 9.549], [7.996, 9.23, 2.11], [7.518, 9.712, 5.044], [6.916, 1.264, 4.224], [2.218, 8.761, 5.009], [8.933, 3.773, 9.041], [3.623, 6.869, 3.101], [7.514, 8.714, 7.613], [0.857, 8.798, 7.876], [10.214, 4.968, 4.483], [0.613, 3.102, 10.076], [5.165, 4.489, 2.121], [3.271, 8.037, 0.997], [7.767, 3.539, 6.057], [5.998, 11.178, 0.667], [8.049, 3.643, 3.094], [7.221, 10.112, 9.547], [1.644, 0.234, 8.931], [9.64, 10.915, 0.398], [1.266, 8.228, 2.326], [2.156, 0.685, 4.534]], "Sr": [[1.05, 5.328, 7.709], [10.436, 7.957, 5.502], [4.632, 9.832, 3.273], [10.234, 8.115, 10.378], [4.914, 11.203, 6.923], [6.894, 6.482, 4.554], [10.797, 1.978, 2.712], [4.156, 3.762, 10.144], [2.439, 3.916, 4.419], [4.294, 7.407, 6.921], [1.797, 0.272, 0.711], [6.206, 7.135, 11.063], [10.823, 1.663, 7.102]]}}, "structure_relaxed_by_dft": {"cubic_cell_side_angstrom": 11.245, "positions_angstrom": {"N": [[8.332, 7.69, 1.411], [0.877, 1.483, 9.652], [2.597, 1.218, 2.988], [6.585, 10.027, 1.727], [8.455, 10.934, 10.355], [6.494, 4.596, 6.446], [3.88, 8.081, 10.708], [4.321, 2.833, 7.674], [5.358, 0.996, 3.768], [2.278, 6.819, 2.025], [6.885, 10.252, 7.918], [8.625, 4.172, 4.633], [3.498, 7.764, 4.477], [6.982, 7.213, 7.088], [0.115, 3.305, 0.438], [5.268, 5.424, 8.521], [1.595, 8.288, 6.46], [2.324, 9.32, 1.588]], "O": [[3.688, 5.083, 6.245], [2.693, 10.367, 4.913], [0.582, 0.896, 4.835], [10.611, 3.65, 8.938], [5.856, 10.43, 10.442], [10.983, 8.022, 1.787], [4.518, 0.526, 1.221], [0.968, 8.588, 3.9], [0.073, 4.002, 3.854], [7.827, 11.221, 4.662], [10.674, 8.038, 7.991], [8.885, 4.209, 10.698], [4.386, 5.398, 3.285], [7.832, 8.503, 9.373], [11.03, 10.291, 11.214], [7.882, 2.021, 3.124], [7.033, 2.162, 5.585], [5.238, 5.08, 0.676], [1.536, 3.148, 6.821], [8.07, 8.795, 3.766], [8.118, 5.189, 8.651], [8.204, 2.277, 9.419], [1.708, 8.25, 9.171], [6.744, 1.392, 0.301], [4.387, 3.061, 2.141], [3.986, 9.303, 8.196], [5.968, 9.352, 5.269], [3.116, 1.667, 5.499], [0.654, 10.439, 8.086], [8.488, 9.156, 6.26], [9.437, 1.312, 0.584], [9.761, 6.29, 3.474], [2.634, 0.788, 7.746], [6.656, 4.415, 2.84], [8.84, 3.259, 7.246], [9.187, 3.883, 2.001], [4.642, 7.653, 1.993], [9.232, 10.289, 1.85], [1.833, 4.113, 9.655], [2.583, 10.564, 9.931], [10.675, 5.626, 5.854], [10.269, 5.88, 0.807]], "Si": [[8.168, 1.362, 10.739], [4.245, 1.476, 2.625], [2.878, 2.27, 7.048], [6.804, 5.695, 7.812], [10.02, 4.261, 0.597], [9.745, 6.942, 1.933], [4.835, 4.365, 7.178], [3.169, 9.03, 9.539], [7.989, 9.215, 2.107], [7.514, 9.693, 5.039], [6.909, 1.256, 4.224], [2.211, 8.748, 5.0], [8.921, 3.767, 9.04], [3.621, 6.862, 3.089], [7.518, 8.709, 7.614], [0.854, 8.794, 7.86], [10.203, 4.958, 4.484], [0.615, 3.107, 10.072], [5.172, 4.479, 2.124], [3.267, 8.031, 0.982], [7.763, 3.533, 6.059], [5.994, 11.173, 0.678], [8.056, 3.626, 3.096], [7.208, 10.116, 9.537], [1.643, 0.238, 8.924], [9.636, 10.897, 0.38], [1.262, 8.222, 2.313], [2.152, 0.684, 4.541]], "Sr": [[1.043, 5.363, 7.713], [10.413, 7.952, 5.483], [4.607, 9.831, 3.258], [10.268, 8.068, 10.36], [4.912, 11.216, 6.89], [6.888, 6.469, 4.552], [10.795, 1.958, 2.731], [4.139, 3.808, 10.129], [2.432, 3.925, 4.415], [4.309, 7.419, 6.896], [1.797, 0.287, 0.705], [6.209, 7.134, 11.06], [10.823, 1.681, 7.099]]}}, "run_times": ["melt and quench on the learned potential PET-MAD-S 1.6 (with VASP's single points, to correct its pressure), 6 runs (99 to 102 atoms): 4,866 to 6,027 s each on 4 vCPUs (AMD EPYC).", "r²SCAN+rVV10 relaxation in VASP, 6 runs (99 to 102 atoms): 265 to 3,467 s each on 16 vCPUs (AMD EPYC, Intel Xeon).", "r²SCAN response to a field in VASP, 4 runs (99 to 101 atoms): 611 to 2,295 s each on 16 vCPUs (AMD EPYC, Intel Xeon).", "r²SCAN+rVV10 force constants in VASP, 4 runs (99 to 101 atoms): 677 to 958 s each on 16 vCPUs (AMD EPYC).", "r²SCAN+rVV10 elastic constants in VASP, 6 runs (99 to 102 atoms): 642 to 1,678 s each on 16 vCPUs (AMD EPYC, Intel Xeon).", "HSE06 levels in VASP, 4 runs (99 to 101 atoms): 208 to 275 s each on 16 vCPUs (AMD EPYC).", "r²SCAN optical spectrum in VASP, 4 runs (99 to 101 atoms): 349 to 1,387 s each on 16 vCPUs (AMD EPYC, Intel Xeon)."]}